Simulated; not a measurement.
{"series": "CHCCHCCF2*, on the clean faces of conductors", "what_changes": "the face", "about": "These values are gathered from the members' own records, and the series may have further members that aren't given here. A pair of members is compared in the methods that have both. The methods disagree on it if two put it in opposite orders, each by more than any stated margin, and it's otherwise too close to tell if one is within that margin. Signs are counted likewise. A percentage is null where the mean size is within the margin. Agreement between methods doesn't show that they're right.", "quantities": [{"quantity": "the energy of CHCCHCCF2(g) → CHCCHCCF2*, in eV", "methods_and_checks": ["Plane-wave PAW DFT. rev-vdW-DF2 made the structures and vibrations, from starts that learned potentials proposed, and r²SCAN+rVV10, optB88-vdW and RPBE are single points on those structures. optB88-vdW is close kin to rev-vdW-DF2, so their agreement shows little, and RPBE has no dispersion, so it binds large fragments too weakly. A star marks what is adsorbed. Each fragment is alone in its cell on a clean face, where a film that grows is crowded and rough. Energies are electronic, with no zero-point energy unless they say so. Against 9 binding energies of H, O and small molecules on Ru, Rh and Ir, derived from measurements, the mean absolute error was 0.33 eV (29% of the mean size) in rev-vdW-DF2, 0.49 (43%) in r²SCAN+rVV10, 0.33 (29%) in optB88-vdW and 0.29 (25%) in RPBE. In rev-vdW-DF2, all of them were too strong. RPBE's error is mostly that of NH₃ and two alkanes, which it binds too weakly or not at all. In rev-vdW-DF2, 7 differences between them of over 0.2 eV (0.61 on average) were 25% off, and 100% had the right sign. So rev-vdW-DF2 missed our pass mark (0.2 eV and 25%, with differences under 50% off and 85% right in sign). Trends between faces are barely tested. No measured case had a halogen, a precursor or a large ligand, or was on Mo or a compound."], "members": [{"member": "θ-CuAl₂(001)", "rev-vdW-DF2": -3.87, "r²SCAN+rVV10": -4.14, "optB88-vdW": -3.97, "RPBE": -2.93}, {"member": "θ-CuAl₂(101)", "rev-vdW-DF2": -3.09, "r²SCAN+rVV10": -3.39, "optB88-vdW": -3.18, "RPBE": -1.79}], "agreement": {"margin": 0.05, "all methods but RPBE": {"on_each_member's_sign": {"agree": 2, "disagree": 0}, "on_each_pair's_order": {"agree": 1, "disagree": 0}}, "all methods": {"on_each_member's_sign": {"agree": 2, "disagree": 0}, "on_each_pair's_order": {"agree": 1, "disagree": 0}}, "r²SCAN+rVV10 against rev-vdW-DF2": {"on_each_member's_sign": {"agree": 2, "disagree": 0}, "on_each_pair's_order": {"agree": 1, "disagree": 0}, "mean_difference": -0.285, "mean_absolute_difference_as_percent_of_the_mean_size": 8.2, "mean_absolute_difference_in_changes_between_members_as_percent_of_their_mean_size": 3.8}, "optB88-vdW against rev-vdW-DF2": {"on_each_member's_sign": {"agree": 2, "disagree": 0}, "on_each_pair's_order": {"agree": 1, "disagree": 0}, "mean_difference": -0.095, "mean_absolute_difference_as_percent_of_the_mean_size": 2.7, "mean_absolute_difference_in_changes_between_members_as_percent_of_their_mean_size": 1.3}, "RPBE against rev-vdW-DF2": {"on_each_member's_sign": {"agree": 2, "disagree": 0}, "on_each_pair's_order": {"agree": 1, "disagree": 0}, "mean_difference": 1.12, "mean_absolute_difference_as_percent_of_the_mean_size": 32.2, "mean_absolute_difference_in_changes_between_members_as_percent_of_their_mean_size": 46.2}}}]}